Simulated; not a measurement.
{"formula": "Cu2HfTe2S", "space_group": "C2/m", "property": "dielectric response", "method": {"name": "r²SCAN perturbation theory, at 0 K", "program": "dft", "known_error": "In our tests against measurements, in r²SCAN, electronic permittivities over 5, in transition metals' compounds, were typically 16% too high (12 crystals), and static ones under 20 in those compounds were 13% off (10, mostly measured at room temperature)."}, "notes": ["In our tests on crystals that have gaps under 1.5 eV and no Pb or Bi, the electronic permittivity was up to 40% off.", "Our six compounds of Cu had electronic permittivities 15 to 38% too high.", "The indices and the reflectance, at normal incidence, hold well below the gap and above the vibrations, and the polarisability is by Clausius and Mossotti's relation. A single permittivity is a mean over directions, and the single index and the reflectance follow from the mean electronic permittivity. The principal indices are listed lowest first, and the birefringence is their spread.", "Tensors have x along a and y in the plane of a and b, and a Born tensor is that of the atom at its site's listed position, with a row for each direction of the field. An element's sites are numbered in the structure's order.", "The listed frequencies are harmonic, at Γ and transverse, with each degenerate set given once. Stability away from Γ wasn't calculated.", "The values leave out spin–orbit coupling.", "The remaining notes are on the crystal's structure and ground state.", "r²SCAN puts Cu's and Ag's filled d levels too high, so such a compound's gap is typically 0.6 to 1.1 eV too narrow, and can close."], "caution": "Some of these results are doubtful; see the notes after them.", "structure": {"cell": {"a": 19.547, "b": 3.986, "c": 7.227, "beta": 98.42}, "sites": [["Cu", "4i", 0.0415, 0, 0.1614], ["Cu", "4i", 0.2872, 0, 0.5772], ["Hf", "4i", 0.3608, 0, 0.9498], ["Te", "4i", 0.2505, 0, 0.2161], ["Te", "4i", 0.4209, 0, 0.625], ["S", "4i", 0.083, 0, 0.8789]], "relaxed_in": "r²SCAN", "starting_structure": "a calculated one from the Open Quantum Materials Database"}, "values": {"static_permittivity": 14.0, "electronic_permittivity": 11.0, "ionic_permittivity": 3.02, "refractive_index": 3.32, "principal_refractive_indices": [3.106, 3.196, 3.624], "birefringence": 0.519, "reflectance_below_the_gap": 0.288, "electronic_polarisability_Å3_per_formula_unit": 25.6, "static_permittivity_tensor": [[11.3, 0, 0.2], [0, 19.3, 0], [0.2, 0, 11.4]], "electronic_permittivity_tensor": [[9.71, 0, 0.18], [0, 13.1, 0], [0.18, 0, 10.2]], "born_charges_e": [{"site": "Cu1", "mean": 0.25, "tensor": [[0.47, 0, 0.34], [0, -0.01, 0], [0.18, 0, 0.29]]}, {"site": "Cu2", "mean": 0.67, "tensor": [[0.39, 0, -0.06], [0, 0.82, 0], [0.08, 0, 0.81]]}, {"site": "Hf", "mean": 3.72, "tensor": [[3.01, 0, -0.1], [0, 5.48, 0], [-0.1, 0, 2.65]]}, {"site": "Te1", "mean": -1.9, "tensor": [[-1.4, 0, 0.26], [0, -2.49, 0], [-0.05, 0, -1.83]]}, {"site": "Te2", "mean": -0.7, "tensor": [[-0.97, 0, 0.3], [0, -0.42, 0], [0.2, 0, -0.7]]}, {"site": "S", "mean": -2.04, "tensor": [[-1.5, 0, -0.74], [0, -3.39, 0], [-0.31, 0, -1.23]]}], "infrared_active_frequencies_cm-1": [54, 64, 81, 100, 111, 129, 134, 146, 168, 176, 178, 195, 245, 270, 300], "permittivity_that_each_adds": [0.26, 0.04, 0.48, 0.07, 0.01, 0.56, 0.16, 0.14, 0.1, 0.0, 0.13, 0.08, 0.08, 0.77, 0.15], "other_optical_frequencies_cm-1": [39, 60, 76, 77, 93, 94, 116, 124, 140, 149, 154, 167, 175, 180, 200, 270, 272, 297], "highest_polar_longitudinal_frequency_cm-1": 307}, "ground_state": {"method": "r²SCAN", "program": "dft", "energy_above_hull_meV_per_atom": 26, "magnetic_order": "none"}, "notes_on_the_results": {"notes": ["The k-mesh may be coarse for the vibrations. It wasn't refined further, since a small error in their forces would change the static permittivity by under 4%.", "The least direct gap is only 0.73 eV in r²SCAN, whose gaps are usually too narrow, so the electronic permittivity and the figures that grow with it may be too large. In our tests r²SCAN's ε∞ was 7% above measurement in GaAs, but 29% in Cu₂O, whose band edge has d states.", "Of the 3.02 that the ions add to the mean permittivity, 0.77 comes from the vibration at 270 cm⁻¹ (kinetic energy 88% S and 11% Hf), 0.56 from that at 129 cm⁻¹ (49% Cu and 48% Te) and 0.48 from that at 81 cm⁻¹ (54% Hf, 20% Cu and 20% Te). The lowest vibration that adds 0.1 or more is at 54 cm⁻¹ (53% Te and 45% Cu), and adds 0.26. The polar vibrations' mean frequency, weighted by what each adds and taken over inverse squares, is 110 cm⁻¹.", "The lowest optical vibration's kinetic energy is 44% Te, 29% Hf and 24% Cu, and the highest one's 87% S.", "The structure's symmetry forbids piezoelectricity."]}, "run_times": {"this_property": ["r²SCAN DFPT Γ-point phonons, permittivity and Born charges with their ground state (12 atoms, 144 k-points, 1,024-point k-mesh for the density and further k-points of its own for the field's response): 2.1 min on 32 vCPUs (Intel Xeon)."]}}